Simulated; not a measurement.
{"material": "SrPt2As2", "space_group": "P2_1/c (14)", "method": "Plane-wave PAW DFT in our DFT code, on a perfect, fully ordered crystal, which may really be disordered, or stable only at another pressure or temperature. The main method, r²SCAN, relaxed it at 0 K within its space group, and searched its primitive cell for a lower electronic or magnetic state. Its Fermi surface is in r²SCAN, PBEsol, LAK (the meta-GGA of Lebeda, Aschebrock and Kümmel), HSE06 and r²SCAN with spin–orbit coupling, all from that structure and any moments, with no further search. Spin–orbit coupling is left out unless it's named. The interpolated bands were cut into sheets at a row of energies, for a thermal mean at 295 K, and Chambers's formula was summed over the electrons' semiclassical orbits on them, without magnetic breakdown. Except in any section on phonons, the scattering isn't calculated. Every state is assumed to have either the same mean free path λ or the same relaxation time, whose size then cancels from the weak-field Hall coefficient. In r²SCAN, PBEsol, LAK, HSE06 and r²SCAN with spin–orbit coupling the sheets are the program's coarser ones, since the run with the usual ones failed. The Hall tensors for assumed scattering in r²SCAN, PBEsol, LAK, HSE06 and r²SCAN with spin–orbit coupling, at 295 K, and any bands' parts of them, come instead from further runs, in which our own code summed the weak-field limit of Chambers's formula over the sheets' triangles, with no orbits. Those sheets were cut at the usual accuracy.", "definitions": "The Hall tensor R is that of E = (R B) × J, and is negative for electrons. Its mean is a third of its trace. The Hall density is 1/|eR|, from that mean, and counts the carriers only for a single round pocket. ρλ is the resistivity times an equal path, and its mean is that of the mean conductivity. The Hall mobility is the size of the mean R over the mean resistivity, so in an anisotropic metal it mixes directions. It's left out where the anisotropy is extreme, or puts it above the mobility for every choice of axes. The ballistic conductance is per area of the named plane. x lies along a, y in the plane of a and b, and z at right angles to both.", "tests": "Our tests, as shares of a Hall tensor's largest component (or of 0.5e-10 m³/C, if that is more), for assumed scattering: in the main method, finer meshes and sheets moved about 4,000 metals' tensors at 0 K by a median 0.3%, about one in 100 by over 10%, and the worst by 56%. Our own sum over the triangles stands in for the orbits where the usual sheets failed, where ρλ differs over tenfold between directions, or where the tensors at 0 and 295 K lie very far apart. In PBEsol, VASP with BoltzTraP2 repeated 131 cells of up to 8 atoms within a median 2.5% for equal paths and 5% for equal times, though a tenth were over about 20% off, and the worst 73%. The finer settings moved the mean transverse magnetoresistance at 100 T nm by a median 0.3% of itself and up to 20%, where it's over 0.001%. HSE06's k-mesh is twice as coarse as the others', and neither it nor the phonons' meshes were tested.", "lab_check": "Our Hall coefficients missed their lab check, which was fixed beforehand for equal paths. In 15 nonmagnetic compounds at room temperature, two of them silicides and none an aluminide, the main method's differed from the measured ones by a median 59%, with one sign wrong, and 5 of 14 elements' signs were wrong too. For equal times the compounds' differed by 57%, with no sign wrong. With the phonons' own scattering they differed by 39%, with no sign wrong, in the 14 that gave a value. Most of the measurements are of films or were read off figures, and three doubtful ones were left out. Other studies of three of our worst misses, which we looked for only afterwards, differ from those used by up to tenfold and lie nearer to ours, so these figures may overstate our errors up to twofold.", "doubts": ["Some of these results are doubtful; see the notes after them."], "with_the_phonons'_scattering": "Its phonons weren't calculated, so its stability is unchecked too.", "Hall_coefficient_at_295_K_for_assumed_scattering_1e-10_m3_C": {"r²SCAN": {"equal_mean_free_paths": {"xx": 0.23, "xz": 0.18, "yy": -5.66, "zx": 0.582, "zz": 5.91, "mean": 0.16}, "equal_relaxation_times": {"xx": 1.41, "xz": 0.764, "yy": 6.94, "zx": 1.88, "zz": 6.21, "mean": 4.85}}, "PBEsol": {"equal_mean_free_paths": {"xx": 0.58, "xz": 0.122, "yy": -5.01, "zx": 0.424, "zz": 5.5, "mean": 0.358}, "equal_relaxation_times": {"xx": 1.17, "xz": 0.956, "yy": 3.77, "zx": 2.13, "zz": 5.03, "mean": 3.33}}, "LAK": {"equal_mean_free_paths": {"xx": 0.09, "xz": 0.166, "yy": -5.57, "zx": 0.62, "zz": 5.47, "mean": -0.002}, "equal_relaxation_times": {"xx": 1.71, "xz": 0.623, "yy": 7.86, "zx": 1.67, "zz": 6.43, "mean": 5.33}}, "HSE06": {"equal_mean_free_paths": {"xx": 0.709, "xz": 0.223, "yy": -5.96, "zx": 0.539, "zz": 5.69, "mean": 0.145}, "equal_relaxation_times": {"xx": 2.04, "xz": 0.664, "yy": 9.08, "zx": 1.55, "zz": 6.16, "mean": 5.76}}, "r²SCAN with spin–orbit coupling": {"equal_mean_free_paths": {"xx": 0.266, "xz": 0.946, "yy": -2.43, "zx": 1.56, "zz": 5.13, "mean": 0.991}, "equal_relaxation_times": {"xx": 1.3, "xz": 0.849, "yy": 10.9, "zx": 1.98, "zz": 9.55, "mean": 7.26}}}, "its_mean_for_equal_paths": {"sign": "It's within 0.05e-10 m³/C of zero in at least one method, so its sign is unsure.", "range_across_methods_1e-10_m3_C": 0.993, "as_percent_of_their_mean_size": 300.0}, "from_that_mean": {"r²SCAN with spin–orbit coupling": {"sign": "as of holes", "Hall_density_1e22_per_cm3": 6.3, "Hall_density_per_atom": 1.26, "Hall_mobility_for_each_nm_of_path_cm2_V_s": 0.393}}, "by_band_in_r²SCAN_for_equal_paths": {"about": "The bands near the Fermi level, upwards in energy, but for those with next to no part. Two that a screw axis sticks together on a face of the zone count as one.", "bands": [{"percent_of_the_conductivity": 8.4, "part_of_the_mean_Hall_coefficient_1e-10_m3_C": 2.56}, {"percent_of_the_conductivity": 45.6, "part_of_the_mean_Hall_coefficient_1e-10_m3_C": 2.0}, {"percent_of_the_conductivity": 46.0, "part_of_the_mean_Hall_coefficient_1e-10_m3_C": -4.4}]}, "magnetoresistance": {"about": "The rise of the resistivity in a field, in % and to no finer than 0.001, for equal paths. It depends only on the field times the path. A mean is over fields and currents along x, y and z. These values have no lab check.", "transverse_mean": {"r²SCAN": {"100 T nm": 5.4, "1000 T nm": 100.0}, "PBEsol": {"100 T nm": 5.4, "1000 T nm": 100.0}, "LAK": {"100 T nm": 5.5, "1000 T nm": 110.0}, "HSE06": {"100 T nm": 5.4, "1000 T nm": 100.0}, "r²SCAN with spin–orbit coupling": {"100 T nm": 3.8, "1000 T nm": 87.0}}, "longitudinal_mean": {"r²SCAN": {"100 T nm": 2.9, "1000 T nm": 37.0}, "PBEsol": {"100 T nm": 3.0, "1000 T nm": 38.0}, "LAK": {"100 T nm": 3.0, "1000 T nm": 38.0}, "HSE06": {"100 T nm": 3.1, "1000 T nm": 38.0}, "r²SCAN with spin–orbit coupling": {"100 T nm": 1.9, "1000 T nm": 27.0}}, "in_r²SCAN_at_100_T_nm": {"field along x": {"current along x": 4.0, "current along y": 4.2, "current along z": 8.2}, "field along y": {"current along x": 6.0, "current along y": 1.4, "current along z": 5.0}, "field along z": {"current along x": 6.5, "current along y": 2.3, "current along z": 3.3}}}, "Fermi_surface": {"r²SCAN": {"rho_lambda_1e-16_ohm_m2": {"xx": 40.1, "xz": 1.25, "yy": 13.5, "zx": 1.25, "zz": 24.4, "mean": 21.4}, "mean_speed_1e5_m_s": 3.96, "ballistic_conductance_1e15_S_m2": {"(001)": 0.319, "(100)": 0.236, "(010)": 0.468, "(110)": 0.438, "(101)": 0.277, "(011)": 0.44, "(111)": 0.419}}, "PBEsol": {"rho_lambda_1e-16_ohm_m2": {"xx": 39.6, "xz": 1.04, "yy": 13.6, "zx": 1.04, "zz": 24.4, "mean": 21.4}, "mean_speed_1e5_m_s": 3.78, "ballistic_conductance_1e15_S_m2": {"(001)": 0.32, "(100)": 0.236, "(010)": 0.466, "(110)": 0.437, "(101)": 0.279, "(011)": 0.439, "(111)": 0.418}}, "LAK": {"rho_lambda_1e-16_ohm_m2": {"xx": 40.7, "xz": 1.63, "yy": 13.4, "zx": 1.63, "zz": 24.7, "mean": 21.4}, "mean_speed_1e5_m_s": 4.03, "ballistic_conductance_1e15_S_m2": {"(001)": 0.319, "(100)": 0.236, "(010)": 0.472, "(110)": 0.442, "(101)": 0.275, "(011)": 0.443, "(111)": 0.42}}, "HSE06": {"rho_lambda_1e-16_ohm_m2": {"xx": 41.5, "xz": 0.846, "yy": 13.5, "zx": 0.846, "zz": 25.4, "mean": 21.8}, "mean_speed_1e5_m_s": 4.62, "ballistic_conductance_1e15_S_m2": {"(001)": 0.312, "(100)": 0.232, "(010)": 0.467, "(110)": 0.437, "(101)": 0.272, "(011)": 0.437, "(111)": 0.415}}, "r²SCAN with spin–orbit coupling": {"rho_lambda_1e-16_ohm_m2": {"xx": 45.0, "xz": 1.08, "yy": 15.6, "zx": 1.08, "zz": 30.5, "mean": 25.2}, "mean_speed_1e5_m_s": 3.28, "ballistic_conductance_1e15_S_m2": {"(001)": 0.256, "(100)": 0.206, "(010)": 0.403, "(110)": 0.377, "(101)": 0.239, "(011)": 0.379, "(111)": 0.359}}}, "at_0_K": {"Hall_coefficient_1e-10_m3_C": {"r²SCAN": {"equal_mean_free_paths": {"xx": 0.306, "xz": 0.277, "yy": -8.1, "zx": 0.804, "zz": 5.89, "mean": -0.633}, "equal_relaxation_times": {"xx": 1.77, "xz": 0.591, "yy": 7.56, "zx": 1.54, "zz": 6.52, "mean": 5.29}}}, "largest_change_of_a_component_with_finer_meshes_and_sheets_in_r²SCAN": {"equal_mean_free_paths": {"1e-10_m3_C": 0.02, "percent_of_the_largest_component": 0.2}, "equal_relaxation_times": {"1e-10_m3_C": 0.053, "percent_of_the_largest_component": 0.7}}}, "copper_calculated_likewise": {"Hall_coefficient_at_295_K_1e-10_m3_C": {"with_the_phonons'_scattering": {"r²SCAN": -0.399, "PBEsol": -0.389, "RPBE": -0.477}, "equal_mean_free_paths": {"r²SCAN": -0.357, "PBEsol": -0.358, "LAK": -0.35, "HSE06": -0.375}, "equal_relaxation_times": {"r²SCAN": -0.452, "PBEsol": -0.453, "LAK": -0.444, "HSE06": -0.472}}, "transverse_magnetoresistance_at_100_T_nm_percent": {"r²SCAN": 0.027, "PBEsol": 0.027, "LAK": 0.027, "HSE06": 0.028}}, "structure_in_r²SCAN": {"conventional_cell": {"lengths_A": [9.9297, 4.5343, 8.8951], "angles_deg": [90.0, 90.66, 90.0]}, "primitive_vectors_A": [[9.9297, 0.0, 0.0], [0.0, 4.5343, 0.0], [-0.1022, 0.0, 8.8945]], "fractional_sites": [["Sr", 0.2466, 0.2377, 0.1271], ["Sr", 0.7534, 0.7377, 0.3729], ["Sr", 0.7534, 0.7623, 0.8729], ["Sr", 0.2466, 0.2623, 0.6271], ["Pt", 0.1181, 0.747, 0.3745], ["Pt", 0.8819, 0.247, 0.1255], ["Pt", 0.8819, 0.253, 0.6255], ["Pt", 0.1181, 0.753, 0.8745], ["Pt", 0.4975, 0.6667, 0.1423], ["Pt", 0.5025, 0.1667, 0.3577], ["Pt", 0.5025, 0.3333, 0.8577], ["Pt", 0.4975, 0.8333, 0.6423], ["As", 0.998, 0.745, 0.1237], ["As", 0.002, 0.245, 0.3763], ["As", 0.002, 0.255, 0.8763], ["As", 0.998, 0.755, 0.6237], ["As", 0.3717, 0.7016, 0.3873], ["As", 0.6283, 0.2016, 0.1127], ["As", 0.6283, 0.2984, 0.6127], ["As", 0.3717, 0.7984, 0.8873]]}, "notes_on_the_results": {"doubts": ["In HSE06 the program warned of a possible lower state, with a gap or unpaired spins, though true metals can get that warning too. None was searched for.", "For a field along at least one axis, the Hall coefficient's sign depends on the scattering.", "In r²SCAN its bands' parts of the mean Hall coefficient for equal paths nearly cancel, so unequal scattering could change even its sign.", "In r²SCAN its ρλ differs 3-fold between directions, so a polycrystal's Hall coefficient can lie far from this mean."]}, "run_times": ["r²SCAN relaxation of the crystal, with a search for lower electronic states, in our DFT code (20 atoms): 1,494 s on 32 vCPUs (Intel Xeon).", "r²SCAN Fermi sheets at 295 K, with their orbits in a magnetic field, in our DFT code, in which at least one calculation stopped for want of memory: 740 s on 16 vCPUs (Intel Xeon).", "r²SCAN Fermi sheets at 295 K, with their orbits in a magnetic field, in our DFT code (20 atoms): 157 s on 16 vCPUs (AMD EPYC).", "r²SCAN Fermi sheets at 0 K, with their orbits in a magnetic field, in our DFT code, 2 runs (20 atoms): 127 to 287 s each on 16 vCPUs (AMD EPYC).", "PBEsol Fermi sheets at 295 K, with their orbits in a magnetic field, in our DFT code, in which at least one calculation stopped for want of memory: 221 s on 16 vCPUs (AMD EPYC).", "PBEsol Fermi sheets at 295 K, with their orbits in a magnetic field, in our DFT code (20 atoms): 193 s on 16 vCPUs (Intel Xeon).", "LAK Fermi sheets at 295 K, with their orbits in a magnetic field, in our DFT code, in which at least one calculation stopped for want of memory: 288 s on 16 vCPUs (AMD EPYC).", "LAK Fermi sheets at 295 K, with their orbits in a magnetic field, in our DFT code (20 atoms): 425 s on 16 vCPUs (Intel Xeon).", "HSE06 Fermi sheets at 295 K, with their orbits in a magnetic field, in our DFT code, in which at least one calculation stopped for want of memory: 802 s on 16 vCPUs (Intel Xeon).", "HSE06 Fermi sheets at 295 K, with their orbits in a magnetic field, in our DFT code (20 atoms): 220 s on 16 vCPUs (AMD EPYC).", "r²SCAN with spin–orbit coupling Fermi sheets at 295 K, with their orbits in a magnetic field, in our DFT code, in which at least one calculation stopped for want of memory, 2 runs: 294 to 377 s each on 16 vCPUs (AMD EPYC).", "r²SCAN with spin–orbit coupling Fermi sheets at 295 K, with their orbits in a magnetic field, in our DFT code (20 atoms): 170 s on 32 vCPUs (AMD EPYC).", "r²SCAN Fermi sheets at 295 K, for the sum over their triangles, in our DFT code (20 atoms): 2,610 s on 16 vCPUs (Intel Xeon).", "PBEsol Fermi sheets at 295 K, for the sum over their triangles, in our DFT code (20 atoms): 1,262 s on 16 vCPUs (Intel Xeon).", "LAK Fermi sheets at 295 K, for the sum over their triangles, in our DFT code (20 atoms): 1,517 s on 16 vCPUs (Intel Xeon 6975P-C).", "HSE06 Fermi sheets at 295 K, for the sum over their triangles, in our DFT code (20 atoms): 1,683 s on 16 vCPUs (AMD EPYC).", "r²SCAN with spin–orbit coupling Fermi sheets at 295 K, for the sum over their triangles, in our DFT code, in which at least one calculation stopped for want of memory: 198 s on 16 vCPUs (AMD EPYC).", "r²SCAN with spin–orbit coupling Fermi sheets at 295 K, for the sum over their triangles, in our DFT code, in which at least one calculation stopped for want of memory (20 atoms): 410 s on 32 vCPUs (AMD EPYC).", "r²SCAN with spin–orbit coupling Fermi sheets at 295 K, for the sum over their triangles, in our DFT code (20 atoms): 1,512 s on 32 vCPUs (AMD EPYC)."]}